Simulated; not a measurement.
{"material": "amorphous SiO₂/largely crystalline HfO₂ with an oxide layer of 50% Dy and 50% P", "family": "dipole layers between amorphous silica and largely crystalline hafnia", "design": {"dopant": "Dy", "codopant": "P", "share": 50}, "added_cations_1e14_per_cm2": {"Dy": 3.63, "P": 3.63}, "method": "Learned potentials made this structure. NEP89 quenched the two films, and PET-MAD relaxed them, and then, with every mass set to 25 u, melted the middle of the stack at 5000 K, held it at 3200 K for 4.5 ps, cooled it to 1400 K in 9 ps and then to 100 K, and relaxed it. r²SCAN in our DFT code at 500 eV (PAW, Γ point, dipole correction) then relaxed it for up to 12 steps, towards 0.12 eV/Å. Atoms tagged 0 stayed where the potentials put them, and those tagged 2 moved as one body. The undoped stacks' and crystalline oxides' values were calculated beforehand in our DFT code, with the same PAW files. A threshold shift is the vacuum step of a blank, which is the same stack with a layer of HfO₂, less this stack's. The learned potential is poor for open 4f shells, so it melted Y in place of Dy, and only the DFT relaxation tells the two apart. There Dy is trivalent, with its 4f electrons held in the core, so their levels are left out of the gap. In trials with P alone, no chain of bonds joined the silica to the hafnia in 3 of 16 cells. The shift of such a cell is that of two separate faces with the oxide between them, and not of a bonded gate stack.", "check_against_measurements": "This method missed its check: for six elements, differences between mean shifts were 0.32 V off, where 0.25 was allowed and predicting no change gives 0.44. That supports a large change's direction, and not its size. The other quantities are unchecked. Measured with Dy alone, in other stacks: about −0.25 V from a 1 nm cap, of which an unknown share reached the interface (Van Elshocht et al., Journal of Vacuum Science and Technology B 27, 209, 2009). No measured shift was compared for P.", "limits": "There is no silicon channel, gate metal or fixed charge, and the layer was put at the interface by hand. The potentials have no explicit long-range electrostatics. PET-MAD's energies favour large dipoles more than r²SCAN's do, so it probably exaggerates differences between layers. The slab's free faces can set its gap. The melt's height is fixed by an assumed volume for each oxide, which the added thickness mostly repeats.", "note": "This is one small glass. Its step scatters from glass to glass by 0.6 to 1.2 V, depending on the layer, so only the mean of many is a prediction. A state's shares are as our DFT code divides it among the atoms, and another division would give other shares.", "caution": "Some of these results are doubtful; see the notes after them.", "zero_of_the_shifts": "The blank only adds HfO₂ to HfO₂, which should shift nothing, yet its vacuum step lies 0.26 ± 0.05 V from that of the stack with no layer, for an unknown cause. So the zero of these shifts is unsure by about that much, and those from the blank were mostly more negative than the measured ones. This layer's mean shift is negative from the blank and positive from the stack with no layer, so the calculation doesn't show which way it moves a threshold.", "threshold_shift_of_all_cells_V": {"mean": -0.204, "standard_error": 0.08, "cells": 128, "mean_from_the_stack_with_no_layer": 0.061}, "r2SCAN": {"vacuum_step_hafnia_less_silica_eV": -2.309, "slab_gap_eV": 3.617, "highest_filled_state_shares": {"O": 0.95, "Si": 0.04, "Hf": 0.0, "P": 0.0, "Dy": 0.01}, "lowest_empty_state_shares": {"O": 0.4, "Si": 0.0, "Hf": 0.6, "P": 0.0, "Dy": 0.0}, "threshold_shift_V": 0.94, "largest_force_left_eV_per_angstrom": 0.114, "dopants": {"Dy": {"effective_coordination_number": 4.69, "oxygen_bond_angstrom": 2.217, "share_of_its_oxygens_on_Si": 0.44, "share_of_its_oxygens_on_Hf": 0.31}, "P": {"effective_coordination_number": 3.92, "oxygen_bond_angstrom": 1.537, "share_of_its_oxygens_on_Si": 0.19, "share_of_its_oxygens_on_Hf": 0.62}}, "Si_O_Si_bridges": 44, "oxygens_on_one_Si": 8, "O_O_bonds": 0}, "structure_from_the_learned_potentials": {"cell_angstrom": [10.5, 10.5, 30.0], "elements": "O O Si O O O O Si Si O O Si O O O Si O O Si Si Si O O Si O O O Si O O Si Si O O O O O Si Si O O O Si Si O O Si O O Si O O O O O O O O O Si O Si Si O O O O Si Si O O Si Hf O O O Hf Hf O O O Hf O Hf O Hf Hf O O Hf Hf O O O O Hf O O O O Hf Hf O Hf Hf O O O O O O O O O Hf Hf Hf Hf O O O O O Hf O O Hf O O O O Hf O O O Hf Hf O O O Hf O O O O O P O O O O P O Dy O P Dy O O O O O O O O P Dy Dy", "tags": "100010111010110001101101111100110011101101010001000101011110010100001000112212121111212222222122211212122112112211121222122111111112122211221221111111111111111111111111", "positions_angstrom": [[9.693, 6.263, 9.759], [0.514, 7.755, 8.207], [7.578, 5.099, 6.245], [5.448, 2.96, 7.6], [9.1, 2.436, 10.882], [6.96, 9.418, 6.028], [2.848, 3.937, 14.458], [8.348, 3.53, 11.806], [3.14, 9.425, 10.216], [1.35, 4.02, 5.661], [7.298, 0.849, 14.722], [0.034, 3.964, 6.645], [0.344, 0.453, 11.113], [3.161, 0.147, 11.383], [3.249, 5.728, 5.891], [6.077, 6.374, 8.499], [7.47, 6.648, 5.672], [8.393, 7.651, 11.681], [9.475, 0.895, 10.446], [3.808, 7.034, 6.655], [5.634, 4.739, 10.898], [6.897, 3.742, 11.146], [5.039, 7.69, 5.827], [8.549, 1.958, 14.602], [0.459, 6.935, 11.897], [4.685, 9.531, 9.646], [5.493, 1.287, 10.699], [2.408, 3.73, 12.836], [6.71, 7.757, 7.932], [0.316, 5.029, 7.837], [5.206, 0.537, 9.285], [8.332, 9.23, 12.136], [4.504, 6.445, 8.029], [2.979, 3.756, 7.732], [8.253, 2.877, 13.313], [8.31, 10.326, 10.958], [9.027, 5.018, 11.958], [4.164, 3.02, 8.556], [9.478, 6.462, 11.346], [8.276, 3.595, 18.411], [4.05, 3.232, 5.408], [1.838, 5.979, 9.784], [5.555, 2.891, 5.993], [6.102, 0.104, 13.898], [9.461, 0.794, 8.839], [3.743, 1.508, 8.965], [9.966, 0.881, 7.31], [5.086, 1.048, 13.136], [0.534, 10.145, 6.997], [2.902, 4.169, 6.141], [2.411, 9.718, 8.737], [6.123, 6.081, 10.068], [6.595, 4.036, 5.481], [5.185, 5.293, 12.336], [0.008, 2.388, 7.033], [3.528, 2.757, 12.09], [1.078, 2.878, 12.862], [2.439, 5.289, 12.23], [2.749, 8.02, 11.018], [0.559, 6.25, 8.848], [9.084, 4.483, 6.08], [4.26, 1.348, 11.776], [1.488, 8.949, 7.651], [4.604, 3.943, 9.859], [8.576, 0.774, 6.5], [6.12, 1.372, 5.818], [6.996, 5.216, 7.781], [7.029, 0.372, 6.754], [1.936, 6.566, 11.304], [2.605, 8.134, 6.765], [6.599, 0.377, 8.379], [6.583, 7.89, 6.308], [1.257, 0.567, 20.68], [5.872, 8.619, 20.99], [6.635, 5.556, 24.583], [1.716, 0.308, 22.777], [4.336, 3.634, 20.487], [2.827, 9.054, 23.059], [8.152, 2.444, 20.884], [9.493, 3.806, 22.579], [1.7, 7.442, 19.64], [2.406, 9.02, 18.508], [10.042, 6.695, 18.282], [9.53, 3.91, 20.264], [4.193, 2.058, 24.548], [1.507, 5.557, 18.584], [0.24, 0.304, 24.165], [4.246, 0.308, 22.583], [9.441, 2.057, 24.539], [2.83, 2.057, 23.068], [8.077, 5.555, 23.056], [9.44, 5.56, 24.535], [6.636, 9.05, 24.584], [2.743, 2.102, 21.006], [1.384, 2.056, 24.592], [5.492, 0.302, 24.168], [4.243, 3.804, 22.584], [4.64, 6.364, 16.219], [2.842, 9.626, 20.73], [6.962, 3.803, 22.777], [6.507, 6.794, 20.432], [5.49, 7.302, 24.162], [4.368, 9.314, 18.698], [5.491, 3.803, 24.169], [8.079, 2.054, 23.061], [8.218, 5.538, 20.883], [5.222, 5.405, 20.959], [1.713, 3.805, 22.778], [5.279, 1.74, 20.496], [5.92, 6.649, 18.537], [9.49, 7.304, 22.572], [6.963, 0.304, 22.774], [0.308, 3.918, 18.471], [0.02, 9.079, 17.609], [0.469, 1.973, 17.969], [0.238, 3.805, 24.167], [4.962, 4.997, 17.601], [2.827, 5.557, 23.062], [1.383, 5.558, 24.586], [9.495, 0.309, 22.577], [1.743, 0.492, 18.656], [4.241, 7.303, 22.578], [6.636, 2.052, 24.588], [4.902, 10.172, 20.478], [9.299, 0.993, 18.08], [0.154, 2.11, 20.102], [8.661, 9.718, 18.806], [7.724, 9.068, 17.225], [6.936, 0.032, 19.482], [5.702, 3.684, 19.032], [1.956, 4.917, 16.614], [0.238, 7.305, 24.159], [8.363, 8.042, 20.026], [1.71, 7.306, 22.767], [4.193, 9.053, 24.534], [8.077, 9.054, 23.054], [6.934, 2.033, 19.379], [6.878, 9.474, 12.994], [6.961, 7.304, 22.766], [1.385, 9.052, 24.584], [10.218, 7.37, 20.484], [9.442, 9.056, 24.529], [4.191, 5.558, 24.539], [3.291, 4.762, 19.079], [0.437, 5.414, 20.51], [3.966, 3.464, 16.596], [0.12, 7.609, 17.141], [3.722, 8.149, 14.097], [0.005, 9.454, 20.31], [6.788, 2.03, 17.282], [9.874, 1.112, 14.727], [3.552, 9.402, 14.944], [6.729, 4.493, 16.598], [0.843, 0.705, 13.148], [9.487, 9.451, 13.232], [2.574, 3.672, 15.987], [5.206, 6.522, 14.11], [6.761, 7.674, 15.071], [1.652, 2.464, 16.281], [1.647, 7.316, 17.195], [5.103, 9.959, 15.066], [2.598, 10.401, 14.352], [9.977, 7.386, 15.805], [8.614, 3.01, 15.913], [3.304, 9.131, 16.438], [7.578, 3.309, 17.031], [5.654, 8.245, 16.986], [8.508, 8.894, 15.16]]}, "structure_after_r2SCAN": {"cell_angstrom": [10.5, 10.5, 30.0], "elements": "O O Si O O O O Si Si O O Si O O O Si O O Si Si Si O O Si O O O Si O O Si Si O O O O O Si Si O O O Si Si O O Si O O Si O O O O O O O O O Si O Si Si O O O O Si Si O O Si Hf O O O Hf Hf O O O Hf O Hf O Hf Hf O O Hf Hf O O O O Hf O O O O Hf Hf O Hf Hf O O O O O O O O O Hf Hf Hf Hf O O O O O Hf O O Hf O O O O Hf O O O Hf Hf O O O Hf O O O O O P O O O O P O Dy O P Dy O O O O O O O O P Dy Dy", "tags": "100010111010110001101101111100110011101101010001000101011110010100001000112212121111212222222122211212122112112211121222122111111112122211221221111111111111111111111111", "positions_angstrom": [[9.703, 6.29, 9.761], [0.514, 7.755, 8.207], [7.578, 5.099, 6.245], [5.448, 2.96, 7.6], [9.293, 2.499, 10.819], [6.96, 9.418, 6.028], [3.102, 3.935, 14.31], [8.443, 3.559, 11.696], [3.168, 9.423, 10.188], [1.35, 4.02, 5.661], [7.371, 0.957, 14.609], [0.034, 3.964, 6.645], [0.427, 0.426, 11.081], [3.211, 0.118, 11.367], [3.249, 5.728, 5.891], [6.077, 6.374, 8.499], [7.47, 6.648, 5.672], [8.508, 7.688, 11.752], [9.573, 0.934, 10.432], [3.808, 7.034, 6.655], [5.724, 4.681, 10.825], [7.05, 3.747, 10.916], [5.039, 7.69, 5.827], [8.642, 1.996, 14.45], [0.539, 6.901, 11.892], [4.698, 9.522, 9.598], [5.547, 1.257, 10.668], [2.538, 3.729, 12.726], [6.71, 7.757, 7.932], [0.316, 5.029, 7.837], [5.207, 0.535, 9.258], [8.456, 9.299, 12.16], [4.504, 6.445, 8.029], [2.979, 3.756, 7.732], [8.268, 2.89, 13.167], [8.39, 10.421, 11.021], [9.081, 5.051, 11.959], [4.164, 3.02, 8.556], [9.544, 6.478, 11.346], [8.429, 3.516, 18.216], [4.05, 3.232, 5.408], [1.846, 5.959, 9.765], [5.555, 2.891, 5.993], [6.226, 0.095, 13.882], [9.461, 0.794, 8.839], [3.743, 1.508, 8.965], [9.966, 0.881, 7.31], [5.16, 0.973, 13.102], [0.534, 10.145, 6.997], [2.902, 4.169, 6.141], [2.411, 9.718, 8.737], [6.12, 6.094, 10.071], [6.595, 4.036, 5.481], [5.285, 5.065, 12.305], [0.008, 2.388, 7.033], [3.609, 2.708, 12.007], [1.174, 2.952, 12.787], [2.603, 5.335, 12.196], [2.798, 8.01, 10.973], [0.559, 6.25, 8.848], [9.084, 4.483, 6.08], [4.334, 1.293, 11.756], [1.488, 8.949, 7.651], [4.632, 3.934, 9.834], [8.576, 0.774, 6.5], [6.12, 1.372, 5.818], [6.996, 5.216, 7.781], [7.029, 0.372, 6.754], [2.007, 6.57, 11.261], [2.605, 8.134, 6.765], [6.599, 0.377, 8.379], [6.583, 7.89, 6.308], [1.424, 0.366, 20.403], [6.096, 8.491, 20.76], [6.889, 5.357, 24.291], [1.97, 0.109, 22.485], [4.539, 3.372, 20.225], [3.081, 8.856, 22.767], [8.364, 2.211, 20.599], [9.747, 3.608, 22.287], [1.917, 7.17, 19.411], [2.5, 8.81, 18.299], [10.19, 6.495, 18.094], [9.718, 3.704, 19.976], [4.447, 1.859, 24.256], [1.687, 5.336, 18.361], [0.494, 0.106, 23.872], [4.5, 0.11, 22.291], [9.695, 1.859, 24.247], [3.084, 1.859, 22.776], [8.331, 5.356, 22.764], [9.694, 5.362, 24.243], [6.89, 8.852, 24.292], [2.978, 1.885, 20.712], [1.638, 1.857, 24.299], [5.745, 0.104, 23.876], [4.497, 3.606, 22.292], [4.484, 6.257, 16.272], [3.035, 9.433, 20.48], [7.216, 3.605, 22.484], [6.708, 6.643, 20.208], [5.744, 7.104, 23.87], [4.469, 9.035, 18.465], [5.745, 3.605, 23.877], [8.333, 1.856, 22.769], [8.441, 5.404, 20.612], [5.424, 5.217, 20.621], [1.967, 3.607, 22.486], [5.54, 1.504, 20.254], [6.185, 6.56, 18.302], [9.744, 7.106, 22.28], [7.217, 0.106, 22.482], [0.468, 3.694, 18.191], [0.036, 8.834, 17.21], [0.598, 1.766, 17.669], [0.492, 3.607, 23.875], [5.144, 4.914, 17.534], [3.081, 5.359, 22.77], [1.636, 5.36, 24.293], [9.748, 0.111, 22.285], [1.872, 0.304, 18.367], [4.495, 7.104, 22.286], [6.89, 1.853, 24.296], [5.083, 9.976, 20.168], [9.388, 0.809, 17.898], [0.359, 1.921, 19.827], [8.728, 9.453, 18.324], [7.826, 8.765, 16.726], [6.998, -0.211, 18.976], [5.89, 3.436, 18.794], [2.078, 4.739, 16.415], [0.492, 7.106, 23.867], [8.555, 7.968, 19.774], [1.964, 7.107, 22.475], [4.447, 8.855, 24.242], [8.331, 8.856, 22.762], [7.154, 1.798, 19.069], [7.012, 9.427, 13.037], [7.215, 7.106, 22.474], [1.639, 8.854, 24.292], [10.402, 7.161, 20.192], [9.696, 8.858, 24.237], [4.445, 5.36, 24.247], [3.446, 4.532, 18.895], [0.62, 5.193, 20.254], [4.178, 3.379, 16.427], [0.227, 7.342, 16.879], [3.726, 8.114, 13.965], [0.338, 9.189, 19.955], [6.972, 1.993, 17.002], [10.031, 1.271, 14.584], [3.632, 9.374, 14.807], [6.857, 4.49, 16.456], [0.977, 0.761, 13.102], [9.576, 9.427, 13.303], [2.789, 3.537, 15.819], [4.796, 6.187, 14.047], [6.52, 7.202, 14.795], [1.908, 2.295, 16.039], [1.756, 7.139, 16.963], [5.212, 9.854, 14.995], [2.751, 10.435, 14.225], [10.09, 6.891, 15.602], [8.766, 3.105, 15.716], [3.316, 9.071, 16.271], [7.723, 3.302, 16.83], [5.667, 8.089, 16.734], [8.442, 8.062, 14.755]]}, "notes_on_the_results": {"known_limit": "Where our DFT code holds a lanthanide's 4f shell in the core, it uses pslibrary's PAW files with an added f projector. That projector was set by agreement with VASP, so a repeat in VASP isn't wholly independent. "}, "run_times": ["melt and quench of 2 cells with the learned potential PET-MAD, 64 runs (168 atoms): 2,572 to 6,268 s each on 4 vCPUs (AMD EPYC, Intel Xeon).", "r²SCAN relaxation in our DFT code, 128 runs (168 atoms): 143 to 1,090 s each on 16 vCPUs (AMD EPYC, Intel Xeon).", "HSE06 single point in our DFT code, 4 runs (168 atoms): 658 to 1,428 s each on 16 vCPUs (AMD EPYC, Intel Xeon)."]}